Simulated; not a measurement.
{"film": "amorphous In–Ga–Zn oxide (In:Ga:Zn = 10:1:1)", "defect": "one H in an oxygen vacancy", "method": "Plane-wave PAW DFT in VASP 6.6.1, with the potentials In_d, Ga_d_GW, Zn, O and H, at 450 eV, in a periodic amorphous cell of about 72 metal atoms, made self-consistent at the one k-point (¼, ¼, ¼). Each run begins with a rough one in PBEsol, which in a charged cell gives a BRMIX warning, as it starts from neutral atoms. Every run is a single point at a structure that r²SCAN relaxed in our DFT code, in a cell that a learned potential had quenched. A defect's structure is a minimum from a search about one site. It needn't be the lowest there, nor its charge the stable one. The cell has one defect for about 100 O, and a uniform background cancels any charge. Its O are matched to the perfect film's by the least movement, which also names any vacant site, and a distance from the defect is from the nearest of that site and its H. r²SCAN and LAK are meta-GGAs, and HSE06 is a screened hybrid. A quadrupole coupling, as NMR sees it, is C_Q = eQV_zz/h, where V_zz is the largest principal value in size of the electric field gradient at the nucleus, with the atoms at rest and no spin. η is that tensor's asymmetry, from 0 to 1, and near 1 the sign of C_Q means little. Q is 2.85783 for ²H, −25.58 for ¹⁷O, 772 for ¹¹⁵In, 107 for ⁷¹Ga and 122 for ⁶⁷Zn, in mb (Pyykkö, Mol. Phys. 116, 1328, 2018), the last good to 8%. The cores are frozen, so their polarisation is left out. The atoms described are any H, any hydroxyl's O, the nearest metal to any H on metal and, where electrons are trapped, the nearby metal or pair of metals whose spheres gain most s electrons in r²SCAN. Beside an H, those must also match the metals that hold the electrons in our DFT code. If that leaves no O or no metal, the most changed one is added, which is that within 4 Å whose 1s level the defect moves most, up or down. In, Ga and Zn count as bonded to O within 2.65, 2.35 and 2.5 Å, and to H within 2.45, 2.2 and 2.25, and H to O within 1.3.", "film's_making": "The film is modelled by 7 cubic, periodic and stoichiometric cells of 177 atoms, with no surface and no hydrogen of their own. A learned potential cooled each from a melt, at 30 K/ps from 1,900 to 700 K, at no pressure. Most compositions were cooled more slowly, but those like this one then tend to crystallise. 1 more of this film's cells was dropped for beginning to crystallise. r²SCAN relaxed the cells to zero pressure, though a cube keeps a shear stress of about 1 GPa, and aged them: it put a vacancy (neutral, and +2) or a proton at each O, or a hydride beside each metal atom, relaxed, undid that and relaxed again, and kept any form that was over 0.04 eV lower with no O–O or metal–metal bond. A wider search can still find lower ones. A sputtered or ALD film isn't made so, and its structure may differ.", "known_errors": "Against PySCF's r²SCAN with all electrons in 11 small molecules, the gradients at In, Ga and Zn were on average 10 to 12% too small with the usual potentials, and 2 to 4% with semicore ones, which free the next s and p shells. With either they were about 4% too small at O, and 3% too large at H. In four cells of amorphous InGaZnO₄, semicore potentials raised In's by 10%, Ga's by 9% and Zn's by 4%. No value here is corrected for that. In five defects' cells with the usual potentials, a cutoff of 600 eV or four k-points moved an element's in r²SCAN by under 1% on average. No larger cell was tried, and no second code has repeated a film.", "lab_check": "Against seven measured couplings of Zn, Ga and O in crystalline oxides and hydroxides, r²SCAN's median miss was 20%, which misses our bar of 15%, LAK's 20% and HSE06's 18%. r²SCAN's were 20 to 26% too small at three Ga, 43% at the one Zn, and up to 17% too large at three O. With semicore potentials, which we tried afterwards, its median miss was 18%. We found none at In or H, or in a film.", "series": "Quadrupole couplings: single H atoms in oxygen vacancies in amorphous In–Ga–Zn oxide (In:Ga:Zn = 10:1:1)", "cell": {"name": "cell 6, site 133", "atoms_with_no_defect": "In60 Ga6 Zn6 O105", "side_Å": 13.31, "film's_density_g/cm³": 6.57}, "charge": "+1", "hydrogen_is": "H on metal", "metals_about_the_vacant_site_in_the_perfect_film": "In4", "atoms_within_4_Å_of_the_defect_or_described_below,_by_their_numbers_in_this_cell,_xyz_in_Å": "the vacant site: 0.23 0.11 -0.35; H 176: 0.00 0.00 0.00; In 36: 0.44 -1.87 0.30; In 25: -1.68 0.81 -0.80; In 8: 0.75 2.11 0.98; O 81: 0.91 -1.85 -1.77; O 130: -0.57 1.33 -2.50; O 101: -0.29 -1.60 2.28; In 2: 0.95 -0.23 -3.14; O 164: -0.55 1.44 2.49; O 74: 1.64 2.68 -0.78; O 139: -2.86 0.12 0.80; O 157: -1.21 2.73 0.10; O 114: -2.60 -0.79 -1.80; O 158: 2.22 1.17 2.19; In 58: -1.92 -0.39 2.74; O 103: 2.47 -2.11 0.91; Zn 67: 3.06 -0.56 1.97; In 7: 0.84 3.05 -2.68", "nuclei": [{"nucleus": "²H of atom 176", "is": "an H on metal", "neighbours_(and_how_many_O_each_metal_has)": "In at 1.95 Å (4 O), In at 2.02 Å (4 O); nearest O at 2.72 and 2.80 Å", "C_Q_MHz": {"r²SCAN": 0.04, "LAK": 0.042, "HSE06": 0.041}, "η": {"r²SCAN": 0.54, "LAK": 0.52, "HSE06": 0.56}}, {"nucleus": "¹⁷O of atom 81", "is": "the most changed O within 4 Å", "neighbours_(and_how_many_O_each_metal_has)": "In at 2.12 Å (5 O), In at 2.12 Å (4 O), In at 2.16 Å (5 O)", "from_the_defect_Å": 2.52, "in_the_perfect_film": "In at 2.16 Å (6 O), In at 2.17 Å (5 O), In at 2.20 Å (5 O), In at 2.58 Å (6 O)", "moved_from_there_Å": 0.42, "in_the_perfect_film_in_r²SCAN": {"C_Q_MHz": 3.38, "η": 0.42}, "C_Q_MHz": {"r²SCAN": 5.19, "LAK": 4.72, "HSE06": 5.54}, "η": {"r²SCAN": 0.46, "LAK": 0.46, "HSE06": 0.45}}, {"nucleus": "¹¹⁵In of atom 36", "is": "the nearest metal to an H on metal", "neighbours": "O at 2.12, 2.13, 2.13 and 2.15 Å; H at 1.95 Å; nearest metal In at 3.33 Å", "from_the_defect_Å": 1.95, "in_the_perfect_film": "O at 2.09, 2.13, 2.15, 2.17 and 2.20 Å; nearest metal In at 3.32 Å", "moved_from_there_Å": 0.04, "in_the_perfect_film_in_r²SCAN": {"C_Q_MHz": 264, "η": 0.59}, "C_Q_MHz": {"r²SCAN": 243, "LAK": 239, "HSE06": 257}, "η": {"r²SCAN": 0.56, "LAK": 0.57, "HSE06": 0.59}}], "other_atoms_within_4_Å": {"columns": "the atom (and its neighbours), its distance from the defect in Å, C_Q in MHz in the perfect film in r²SCAN, the same here in r²SCAN, LAK and HSE06, and η here in r²SCAN", "rows": ["In 25 (4 O and 1 H, was 5 O) 2.02 251 397 390 419 0.24", "In 8 (5 O, was 6 O) 2.45 -211 313 311 331 0.67", "O 130 (In4) 2.60 1.43 1.91 1.80 1.99 0.49", "O 101 (In3) 2.80 2.92 3.02 -2.75 3.28 0.93", "In 2 (5 O, was 6 O) 2.90 -199 149 -146 -160 0.99", "O 164 (In4) 2.93 2.03 2.39 2.18 2.56 0.19", "O 74 (In3) 2.96 4.86 4.89 4.36 5.24 0.71", "O 139 (In4) 2.97 2.32 2.65 2.52 2.76 0.88", "O 157 (In4) 2.99 -2.01 -2.08 -1.97 -2.17 0.62", "O 114 (In3) 3.26 4.38 4.58 4.14 4.92 0.31", "O 158 (In2Zn2) 3.33 1.57 1.72 1.67 1.74 0.31", "In 58 (6 O) 3.37 -224 -204 -202 -214 0.72", "O 103 (In3Zn) 3.38 -1.32 -1.67 -1.57 -1.74 0.67", "Zn 67 (4 O) 3.68 -17.6 -16.3 -16.5 -17.0 0.79", "In 7 (6 O) 3.80 262 239 237 251 0.50"]}, "run_times": ["r²SCAN ground state, with core levels and field gradients, in VASP, 2 runs (177 atoms): 494 to 793 s each on 16 vCPUs (AMD EPYC, Intel Xeon).", "LAK ground state, with core levels and field gradients, in VASP (177 atoms): 886 s on 16 vCPUs (AMD EPYC).", "HSE06 ground state, with core levels and field gradients, in VASP (177 atoms): 3,727 s on 16 vCPUs (AMD EPYC)."]}